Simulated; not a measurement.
{"formula": "MnAu2", "space_group": "Pnma", "property": "Bader charges", "method": {"name": "r²SCAN, with Bader's analysis of the density", "program": "our DFT code", "known_error": "In our tests on over 100 crystals, our DFT code's and VASP's mean charges of an element differed by 0.01 e in the median, and by about 0.3 e at most, in perchlorates, where our DFT code's match a calculation with all the electrons."}, "notes": ["A Bader charge is not an oxidation state: in a salt it's usually smaller, and in an alloy it also counts how the atoms share the space.", "Our own script averages the atoms' charges, and gives any maximum of the density on a bond between two like atoms of a non-metal or metalloid to those atoms.", "Electrons between the atoms, as in an electride, count as an atom's unless the density has a maximum there.", "The values leave out spin–orbit coupling.", "The remaining notes are on the crystal's structure and ground state.", "r²SCAN can give a metal moments that are too large, or that the real one lacks, and can choose the wrong order.", "r²SCAN's large moments on Mn made several metals' volumes over 5% too large in our tests."], "caution": "The crystal's structure or ground state is in some doubt; see the notes after the results.", "structure": {"cell": {"a": 5.747, "b": 4.11, "c": 8.547}, "sites": [["Mn", "4c", 0.1407, 0.25, 0.0891], ["Au", "4c", 0.1067, 0.25, 0.7611], ["Au", "4c", 0.1453, 0.25, 0.4235]], "relaxed_in": "r²SCAN", "starting_structure": "a calculated one from the Alexandria database"}, "values": {"mean_charges_e": {"Mn": 1.01, "Au": -0.51}, "mean_basin_volumes_Å3": {"Mn": 11.3, "Au": 19.6}}, "ground_state": {"method": "r²SCAN", "program": "our DFT code", "energy_above_hull_meV_per_atom": 50, "magnetic_order": "antiferromagnetic"}, "notes_on_the_results": {"notes": ["The remaining notes are on the crystal's structure and ground state.", "The crystal lies 50 meV per atom above another structure of this formula, one from the Materials Project in space group I4/mmm.", "In its magnetic order, a distortion strains the crystal by up to 0.4%, which is averaged out in the structure that is given."]}, "run_times": {"this_property": ["Our DFT code, r²SCAN single point with Bader charges (24 atoms, 216 k-points, spin-polarised): 4.3 min on 16 vCPUs (Intel Xeon)."]}}